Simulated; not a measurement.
{"formula": "Cu4HfS4", "space_group": "I-42m", "property": "second-order optical susceptibility", "method": {"name": "r²SCAN perturbation theory to third order, for the electrons at low frequency with the ions held", "program": "The DFT code, with our own scripts for the figures over directions", "known_error": "In our tests on 17 crystals with gaps over 1.5 eV in r²SCAN, a main entry was typically 15% from the one measured with infrared light and at worst 3 times it, in NaNO₂, and small entries were far rougher."}, "notes": ["The response has local fields but no excitons, and keeps r²SCAN's own gap, which is about 2.0 eV on its k-mesh, though a mesh can miss the band edges.", "d is half of χ⁽²⁾, in Voigt's notation with x, y and z along a, b and c. Symmetry, and Kleinman's at low frequency, gives the entries that aren't listed, and all change sign in the inverted crystal.", "A powder's d is Kurtz and Perry's root mean square over orientations, which ignores phase matching. The largest d is a size, without its sign.", "Copper's filled 3d levels lie too high in r²SCAN, which often makes the gap far too narrow, so the electrons' response may be several times too large.", "A direction in square brackets is a lattice vector's.", "The values leave out spin–orbit coupling.", "The remaining notes are on the crystal's structure and ground state.", "r²SCAN puts Cu's and Ag's filled d levels too high, so such a compound's gap is typically 0.6 to 1.1 eV too narrow, and can close."], "values": {"powder_d_pm_per_V": 43.5, "largest_d_with_pump_and_harmonic_polarised_alike_pm_per_V": 59.5, "light_polarised_for_that_d": "along [221]", "d_pm_per_V": {"d14": -51.5}, "refractive_indices_for_light_polarised": {"across c": 2.78, "along c": 2.745}, "miller_ratio_pm_per_V": 0.147}, "structure": {"cell": {"a": 5.525, "c": 10.73}, "sites": [["Cu", "4c", 0, 0.5, 0], ["Cu", "4e", 0, 0, 0.2596], ["Hf", "2a", 0, 0, 0], ["S", "8i", 0.2501, 0.2501, 0.3724]], "relaxed_in": "r²SCAN", "starting_structure": "a calculated one from the Alexandria database"}, "ground_state": {"method": "r²SCAN", "program": "dft", "energy_above_hull_meV_per_atom": 57, "magnetic_order": "none"}, "notes_on_the_results": {"notes": ["Miller's ratio is the powder's d over the cube of the mean linear susceptibility. The run bounds its own numerical error at 0.02 pm/V in an entry of d."]}, "run_times": {"this_property": ["r²SCAN DFPT Raman tensors and χ⁽²⁾ with their ground state (9 atoms, 4×4×4 k-mesh, 7×7×7 k-mesh for the density and further k-points of its own for the field's response): 2.8 min on 16 vCPUs (Intel Xeon)."]}}